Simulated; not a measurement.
{"formula": "LaAu5Si2", "space_group": "Immm", "property": "Mössbauer parameters", "of": {"nucleus": "197Au"}, "method": {"name": "r²SCAN", "program": "dft", "known_error": "Those of linear gold(I) were 11 to 38% too small, and those of square-planar gold(III) up to 1.9 mm/s off, most of all where the measured one is near zero."}, "notes": ["Spin–orbit coupling is left out, which can move the gradients at and beside Au. In our tests it moved some heavy elements' by next to nothing, and Bi's in Bi₂Se₃ by over half.", "Where the asymmetry is near 1, the signs and Vzz's axis say little."], "structure": {"cell": {"a": 4.334, "b": 7.145, "c": 10.016}, "sites": [["La", "2a", 0, 0, 0], ["Au", "2d", 0.5, 0, 0.5], ["Au", "8l", 0, 0.2002, 0.3535], ["Si", "4j", 0.5, 0, 0.2543]], "relaxed_in": "r²SCAN", "starting_structure": "a calculated one from the Alexandria database"}, "values": {"sites": {"Au1": {"isomer_shift_mm_per_s": null, "quadrupole_splitting_mm_per_s": 2.86, "Vzz_1e21_V_per_m2": 23.6, "asymmetry": 0.95, "Vzz_axis": "along b"}, "Au2": {"isomer_shift_mm_per_s": null, "quadrupole_splitting_mm_per_s": -1.5, "Vzz_1e21_V_per_m2": -14.1, "asymmetry": 0.15, "Vzz_axis": "along b"}}}, "ground_state": {"method": "r²SCAN", "program": "dft", "energy_above_hull_meV_per_atom": 34, "magnetic_order": "none"}, "notes_on_the_results": {"notes": ["The parameters are for atoms at rest. Velocities are for the γ ray of 77.3 keV. The splitting has the sign of eQVzz, for the ground level's tabulated quadrupole moment Q of +547 mb (Stone, IAEA, INDC(NDS)-0833, 2021). A site's number counts its element's sites in the structure's order.", "At Au1 the isomer shift comes out as +1.94 mm/s.", "At Au2 the isomer shift comes out as +2.32 mm/s.", "By Löwdin's projections in the DFT code, Au1's d orbitals hold 9.66 electrons, and dxy + dx²−y² − (dxz + dyz)/2 − dz² is −0.07, with z along the axis of Vzz; Au2's d orbitals hold 9.63 electrons, and dxy + dx²−y² − (dxz + dyz)/2 − dz² is +0.08, with z along the axis of Vzz. These counts move charge from anions to cations, so they compare only between sites with like neighbours, and to about 0.03 electron. A positive imbalance makes Vzz more positive, but uneven p orbitals, which aren't counted, often outweigh it.", "The isomer shift is against a source in Pt, from the density at the nucleus by a straight line that is fitted to the measured shifts of 12 sites. It misses those by nearly a fifth of their range, so the shift isn't given as a value."]}, "run_times": {"this_property": ["r²SCAN single point with electric field gradients (8 atoms, 2,560 k-points): 2.8 min on 4 vCPUs (Intel Xeon).", "r²SCAN single point with electric field gradients on a coarser k-mesh as a check (8 atoms, 1,215 k-points): 15 s on 4 vCPUs (AMD EPYC).", "r²SCAN single point (8 atoms, 576 k-points): 29 s on 4 vCPUs (AMD EPYC).", "Together these used 14 vCPU-minutes."]}}